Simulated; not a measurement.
{"material": "amorphous Si₈₂Al₁₀P₈ oxide", "nominal_atomic_percent": {"Al": 3.34, "O": 66.56, "P": 2.68, "Si": 27.42}, "how_its_cells_were_made": "The learned potential PET-MAD-S 1.6 cooled 6 melts of about 100 atoms (starting temperature 4100 to 4500 K) at 91 to 99 K/ps, with its pressure corrected to DFT's, to 45% of their starting temperature, and then to 300 K in a few ps. VASP, in r²SCAN+rVV10 without spin, then relaxed each glass's atoms and volume at 0 K. Springs kept the hot anions from pairing. So fast a quench leaves more disorder than a real glass has, and the composition may really crystallise or unmix.", "cell": "Number 1 of 6. One cell's values scatter about the glass's.", "atoms_in_the_cell": {"Al": 3, "O": 66, "P": 3, "Si": 27}, "structure": {"method": "A learned potential's quench, last relaxed in r²SCAN+rVV10 by our DFT code.", "cubic_cell_side_angstrom": 11.214, "positions_angstrom": {"Al": [[8.5, 3.55, 2.42], [4.56, 2.49, 3.44], [0.98, 9.99, 7.14]], "O": [[5.99, 1.97, 4.27], [0.75, 8.33, 6.64], [2.59, 5.41, 3.25], [3.37, 3.27, 4.46], [8.46, 8.62, 0.88], [0.3, 8.69, 4.09], [5.39, 2.39, 11.08], [10.07, 10.95, 3.69], [11.15, 7.08, 8.73], [5.28, 0.27, 9.47], [10.32, 3.51, 6.74], [1.58, 8.05, 1.84], [2.61, 2.93, 9.36], [5.73, 5.03, 0.29], [10.14, 3.93, 2.05], [2.5, 6.88, 8.19], [1.51, 3.19, 2.47], [3.08, 7.86, 3.78], [5.15, 11.19, 6.91], [4.35, 6.24, 9.79], [3.71, 2.04, 7.27], [3.77, 4.54, 7.78], [2.11, 10.29, 3.27], [0.56, 0.25, 10.71], [1.92, 7.58, 10.58], [3.75, 6.75, 1.24], [5.88, 9.14, 8.38], [3.67, 1.23, 2.62], [5.09, 3.58, 2.22], [6.52, 8.88, 5.86], [7.46, 7.15, 7.59], [2.52, 10.8, 7.36], [5.23, 6.17, 3.56], [8.25, 2.31, 5.68], [7.52, 0.01, 8.05], [7.54, 3.29, 1.04], [8.31, 2.57, 8.27], [7.49, 6.68, 2.38], [4.93, 6.96, 7.22], [9.72, 6.73, 6.43], [9.89, 0.76, 9.07], [9.65, 9.97, 10.46], [10.8, 1.48, 1.85], [7.57, 1.08, 10.39], [7.41, 6.51, 5.05], [1.62, 3.3, 7.14], [7.49, 11.15, 4.9], [8.01, 4.7, 6.84], [3.11, 4.47, 0.18], [10.8, 9.46, 1.47], [0.13, 10.0, 8.66], [1.27, 5.14, 9.72], [5.93, 8.53, 1.33], [7.48, 9.11, 3.35], [0.12, 10.76, 5.87], [0.81, 4.0, 4.74], [0.7, 3.17, 0.09], [8.82, 11.03, 1.38], [7.52, 4.41, 3.57], [0.75, 5.68, 6.68], [3.51, 0.38, 5.04], [5.73, 11.1, 0.76], [3.63, 9.34, 0.6], [8.49, 1.77, 3.17], [9.18, 9.19, 5.33], [4.66, 10.11, 2.98]], "P": [[10.82, 10.9, 9.77], [2.94, 3.21, 7.87], [9.54, 9.74, 0.8]], "Si": [[3.72, 6.52, 3.12], [0.16, 2.98, 1.63], [1.71, 8.73, 3.31], [1.36, 6.7, 9.34], [3.64, 0.44, 6.63], [7.46, 1.49, 4.55], [10.58, 9.87, 4.79], [5.97, 10.75, 8.21], [1.88, 3.89, 10.52], [9.62, 0.67, 2.53], [6.88, 5.87, 3.65], [6.18, 8.05, 7.23], [8.72, 3.26, 6.88], [0.49, 4.16, 6.29], [5.97, 3.51, 0.91], [4.27, 5.58, 0.05], [2.66, 8.06, 0.69], [7.35, 8.24, 2.02], [8.32, 1.1, 8.96], [4.98, 9.83, 1.41], [8.19, 6.25, 6.45], [5.99, 0.93, 10.77], [7.66, 9.55, 4.9], [2.11, 3.93, 3.76], [3.94, 6.18, 8.22], [11.17, 7.04, 7.07], [3.48, 11.14, 3.48]]}}, "density": {"method": "The volume that VASP's r²SCAN+rVV10 gave after the learned potential's quench.", "known_error": "It was 4% from the measured density (root mean square) in 45 oxide glasses and dense films.", "g_per_cm3": 2.34}, "thermal_conductivity": {"method": "Calculated by the harmonic theory of Allen and Feldman, in r²SCAN+rVV10 without spin, by our plane-wave PAW DFT code. That relaxed the cell's atoms again at its volume, to 0.003 eV/Å, and found its force constants by perturbation theory, at 500 eV and Γ. They were interpolated to 4×4×4 wavevectors, with the long-ranged forces of the Born charges. A mode's diffusivity sums its couplings to the others by the heat flux, and we gave that sum's delta function a Gaussian's standard deviation of 1.5 meV, which is four spacings of the lower half of the modes. The modes have Bose–Einstein statistics, and the structure is frozen at every temperature. Anharmonicity, the long free paths of sound waves, any electrons' heat and a film's interfaces are left out.", "known_error": "It usually reads low, and it failed its check on films. For about 55 bulk oxide glasses at room temperature, it gave a median 0.8 of the measured value, and 0.65 to 1.1 for eight in ten. About a quarter of those were measured as diffusivities, which we multiplied by our own heat capacities. For 19 oxide and nitride films the median was 0.8 too, but that range was 0.5 to 1.6, and it predicted the changes between one laboratory's films no better than assuming none. In–Zn and In–Ga–Zn oxides read 0.45 to 0.75, and no oxide of Hf or Zr could be checked. Other temperatures are nearly unchecked, and the cold values can be much lower still, as Si₃N₄'s was at 100 K.", "at_300_k_w_per_m_k": 0.992, "along_x_y_and_z_at_300_k_w_per_m_k": [1.0, 1.04, 0.934], "by_temperature_w_per_m_k": {"100 K": 0.488, "150 K": 0.685, "200 K": 0.821, "250 K": 0.919, "300 K": 0.992, "400 K": 1.09, "500 K": 1.16, "600 K": 1.2}}, "dielectric_response": {"method": "Perturbation theory in r²SCAN+rVV10 by our DFT code, on a shifted 2×2×2 mesh, with the ions' part from the harmonic modes at Γ. One soft mode can dominate that part in a cell.", "known_error": "These weren't themselves checked against measurements. In 356 oxide cells both constants were a median 2% above those of a method in VASP, whose static constant erred by about 25% against measured oxides. That one was 1.6 to 1.8 times too high for five of nine films with much La or Zr, and only 0.4 to 0.6 of the four highest measured constants, those of Nb₂O₅, SrTa₂O₆, LaLuO₃ and a bismuth borate.", "electronic_dielectric_constant": 2.23, "static_dielectric_constant": 4.24, "mean_born_charges_e": {"Al": 2.66, "O": -1.61, "P": 3.45, "Si": 3.26}}, "run_times": ["r²SCAN+rVV10 relaxation, perturbation theory with a field and Allen–Feldman sums in our DFT code (99 atoms): 375 s on 16 vCPUs (AMD EPYC)."]}